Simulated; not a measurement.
{"formula": "ScPd6Pt", "space_group": "P4/mmm", "property": "Bader charges", "method": {"name": "r²SCAN, with Bader's analysis of the density", "program": "our DFT code", "known_error": "In our tests on over 100 crystals, our DFT code's and VASP's mean charges of an element differed by 0.01 e in the median, and by about 0.3 e at most, in perchlorates, where our DFT code's match a calculation with all the electrons."}, "notes": ["A Bader charge is not an oxidation state: in a salt it's usually smaller, and in an alloy it also counts how the atoms share the space.", "Our own script averages the atoms' charges, and gives any maximum of the density on a bond between two like atoms of a non-metal or metalloid to those atoms.", "Electrons between the atoms, as in an electride, count as an atom's unless the density has a maximum there.", "The values leave out spin–orbit coupling."], "values": {"mean_charges_e": {"Sc": 1.67, "Pd": -0.23, "Pt": -0.28}, "mean_basin_volumes_Å3": {"Sc": 9.7, "Pd": 16.0, "Pt": 17.3}}, "structure": {"cell": {"a": 5.52, "c": 4.03}, "sites": [["Sc", "1a", 0, 0, 0], ["Pd", "2f", 0, 0.5, 0], ["Pd", "4k", 0.2509, 0.2509, 0.5], ["Pt", "1c", 0.5, 0.5, 0]], "relaxed_in": "r²SCAN", "starting_structure": "a calculated one from the Alexandria database"}, "ground_state": {"method": "r²SCAN", "program": "our DFT code", "energy_above_hull_meV_per_atom": 53, "magnetic_order": "none"}, "run_times": {"this_property": ["Our DFT code, r²SCAN single point with Bader charges (8 atoms, 700 k-points): 33 s on 4 vCPUs (Intel Xeon)."]}}